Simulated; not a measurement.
{"material": "amorphous Mg₀.₆P₀.₄O₁.₆ on GaN", "family": "amorphous insulators on GaN and silicon carbide", "design": {"channel": "GaN", "host": "Mg", "guest": "P", "share": 0.4, "nitrogen": 0}, "what": "one cell of amorphous Mg₀.₆P₀.₄O₁.₆", "formula": "Mg27O72P18", "method": "Quenched from the melt with the learned potential PET-MAD, which also gave the vibrations, and relaxed with its cell in r²SCAN (our DFT code). The gap with vibrations is from one snapshot, so its difference from the gap at rest is noisy. A gap is at Γ. It passes over one filled level for every 20 anions, and up to as many empty ones that are spread over fewer than ten atoms. The optical permittivity is from r²SCAN in VASP.", "check_against_measurements": {"summary": "Barriers for holes were compared with 18 photoemission values from three groups, mostly of simple oxides on GaN. A change of insulator within one group's values was 0.63 eV off, against 1.03 eV for predicting no change, but among the metal oxides alone it was hardly better than predicting no change. Barriers for electrons failed the same check (1.6 eV off, no better than no change), and oxynitrides, the interface's own dipole and the other properties are unchecked.", "properties": {"barrier for holes": {"bar": "missed, with an error in a change of 0.63 eV, where 0.5 was allowed and predicting no change gives 1.03", "least_change_taken_as_resolved": "0.65 eV"}}, "failed": {"barrier for electrons": "an error in a change of 1.63 eV, against a bar of 0.50 and 1.60 for predicting no change"}}, "known_limit": "Against 12 measured cases on GaN and SiC, ten of this method's conduction edges were within about 0.8 eV, as often high as low. MgO's was about 3 eV too low, and that of an oxide of Al and Ti 1.5 eV too high. So a change in the barrier for electrons between insulators was no better than predicting none.", "caveats": ["By our own rule, a cell is partly crystallised if its cations' strongest Bragg peak is over half a perfect crystal's. Glassy ones have 0.15 to 0.4 of it, and some lie between.", "The hybrid's gaps of these glasses can miss those of real films by about 2 eV either way. Silica's is 9.9 eV against a measured 8.9 (Afanas'ev and Stesmans, 2000), and MgO's barriers on GaN are 2.3 eV for holes and 0.1 for electrons, against a measured 1.2 and 2.8 (Supardan and colleagues, 2019)."], "quench_ps": 13.8, "partly_crystallised": false, "density_g_cm3": 2.488, "optical_permittivity_zz": 2.262, "gap_ev": {"r2scan": 4.858, "hse06": 5.98, "dielectric_dependent_pbe0": 8.692, "dielectric_dependent_pbe0_with_vibrations": 8.454}, "cations": {"Mg": {"anions_around": 4.556, "median_bond_angstrom": 2.002}, "P": {"anions_around": 4.0, "median_bond_angstrom": 1.538}}, "largest_force_left_ev_angstrom": 0.023, "structure_from_learned_potential": {"lattice_angstrom": [[11.676, 0.0, 0.0], [0.0, 11.676, 0.0], [0.0, 0.0, 11.676]], "sites_fractional": [["O", 0.4669, 0.1996, 0.7019], ["O", 0.2827, 0.5037, 0.5659], ["O", 0.9219, 0.9911, 0.3232], ["O", 0.1443, 0.8898, 0.2457], ["O", 0.0572, 0.7094, 0.6159], ["O", 0.2116, 0.5416, 0.1565], ["O", 0.988, 0.6067, 0.9975], ["P", 0.9557, 0.6955, 0.9034], ["O", 0.689, 0.4641, 0.6939], ["O", 0.7574, 0.1245, 0.2816], ["O", 0.343, 0.1839, 0.8778], ["O", 0.2801, 0.8751, 0.0759], ["O", 0.7015, 0.9769, 0.9466], ["O", 0.3571, 0.8174, 0.8516], ["Mg", 0.3325, 0.2663, 0.5951], ["O", 0.334, 0.6152, 0.9957], ["P", 0.8364, 0.8909, 0.5958], ["Mg", 0.4367, 0.5121, 0.489], ["O", 0.8589, 0.7744, 0.9507], ["P", 0.0866, 0.8302, 0.5903], ["O", 0.9477, 0.7338, 0.2251], ["P", 0.257, 0.575, 0.2852], ["P", 0.5073, 0.2682, 0.3994], ["Mg", 0.7394, 0.2705, 0.3687], ["P", 0.2378, 0.95, 0.1713], ["O", 0.7987, 0.3598, 0.1079], ["Mg", 0.0282, 0.4401, 0.9734], ["O", 0.179, 0.2916, 0.5008], ["O", 0.9921, 0.444, 0.1468], ["Mg", 0.464, 0.4065, 0.2211], ["Mg", 0.6957, 0.4916, 0.0712], ["Mg", 0.9392, 0.6018, 0.6348], ["O", 0.5894, 0.3449, 0.328], ["O", 0.7954, 0.8289, 0.7008], ["P", 0.1096, 0.1819, 0.4785], ["P", 0.9463, 0.2645, 0.8375], ["Mg", 0.9175, 0.3374, 0.5674], ["O", 0.0062, 0.4667, 0.5825], ["O", 0.8718, 0.3626, 0.3115], ["O", 0.6037, 0.5301, 0.5019], ["P", 0.6057, 0.6636, 0.1913], ["O", 0.1427, 0.1326, 0.3608], ["Mg", 0.0405, 0.0951, 0.2159], ["O", 0.7351, 0.9137, 0.2255], ["O", 0.1449, 0.5564, 0.3501], ["Mg", 0.1386, 0.463, 0.4934], ["O", 0.5723, 0.8236, 0.5218], ["O", 0.2732, 0.37, 0.7281], ["O", 0.4287, 0.9637, 0.702], ["P", 0.4499, 0.8488, 0.7633], ["Mg", 0.7895, 0.5034, 0.8247], ["Mg", 0.8193, 0.1774, 0.0546], ["Mg", 0.6912, 0.7088, 0.4656], ["O", 0.5665, 0.8305, 0.8122], ["O", 0.4212, 0.6753, 0.4685], ["O", 0.5208, 0.9919, 0.0631], ["O", 0.3618, 0.8754, 0.4953], ["P", 0.4494, 0.7826, 0.5308], ["O", 0.375, 0.4181, 0.0827], ["O", 0.0699, 0.2734, 0.8832], ["Mg", 0.7295, 0.8469, 0.8523], ["Mg", 0.0286, 0.6044, 0.1758], ["O", 0.8772, 0.1766, 0.9004], ["O", 0.1284, 0.0937, 0.5769], ["O", 0.8058, 0.0169, 0.5904], ["O", 0.0602, 0.7616, 0.8668], ["Mg", 0.5652, 0.9068, 0.1954], ["Mg", 0.9557, 0.0922, 0.6191], ["O", 0.5801, 0.1734, 0.4544], ["O", 0.904, 0.3894, 0.8603], ["O", 0.4344, 0.511, 0.7102], ["O", 0.4477, 0.3406, 0.4925], ["O", 0.1987, 0.4449, 0.9695], ["P", 0.607, 0.0563, 0.9883], ["O", 0.9035, 0.6254, 0.8017], ["Mg", 0.0013, 0.8438, 0.3303], ["O", 0.8284, 0.8195, 0.4877], ["P", 0.9064, 0.3518, 0.1874], ["O", 0.6625, 0.5201, 0.9188], ["O", 0.759, 0.3725, 0.5163], ["P", 0.3047, 0.4968, 0.6972], ["O", 0.5164, 0.3138, 0.876], ["O", 0.3525, 0.4931, 0.3209], ["O", 0.7918, 0.5889, 0.5534], ["P", 0.4638, 0.2039, 0.8346], ["O", 0.5405, 0.0971, 0.8737], ["Mg", 0.5557, 0.4599, 0.8112], ["O", 0.1834, 0.8699, 0.6688], ["O", 0.6546, 0.1609, 0.0468], ["Mg", 0.2085, 0.7427, 0.7957], ["O", 0.5236, 0.7528, 0.1329], ["Mg", 0.2812, 0.9929, 0.6017], ["O", 0.961, 0.2353, 0.1579], ["O", 0.1154, 0.8479, 0.4635], ["O", 0.2926, 0.6976, 0.2757], ["O", 0.4247, 0.7563, 0.6641], ["O", 0.9791, 0.912, 0.6174], ["O", 0.9788, 0.2039, 0.4831], ["Mg", 0.2313, 0.3025, 0.8762], ["Mg", 0.5048, 0.0848, 0.5854], ["P", 0.2888, 0.5051, 0.0443], ["Mg", 0.3927, 0.7717, 0.0182], ["O", 0.7203, 0.6608, 0.1246], ["Mg", 0.3148, 0.1114, 0.35], ["O", 0.3538, 0.1135, 0.5155], ["O", 0.3382, 0.964, 0.2648], ["P", 0.7083, 0.4856, 0.5647], ["O", 0.6236, 0.7066, 0.312], ["O", 0.9404, 0.2372, 0.7075], ["O", 0.418, 0.2342, 0.3076], ["P", 0.8192, 0.0172, 0.2426], ["Mg", 0.2626, 0.8329, 0.3646], ["O", 0.5637, 0.539, 0.1785], ["O", 0.8807, 0.0316, 0.1258], ["Mg", 0.8314, 0.7891, 0.1246], ["O", 0.2337, 0.5831, 0.7614], ["O", 0.1895, 0.0663, 0.1387]]}, "structure_after_r2scan": {"lattice_angstrom": [[11.438, 0.552, -0.369], [0.552, 11.719, 0.119], [-0.369, 0.119, 11.822]], "sites_fractional": [["O", 0.4751, 0.1789, 0.6978], ["O", 0.2654, 0.503, 0.5548], ["O", 0.9205, 0.9818, 0.3426], ["O", 0.1545, 0.9163, 0.2496], ["O", 0.0489, 0.7078, 0.6028], ["O", 0.2072, 0.5307, 0.1492], ["O", 0.004, 0.5997, 0.9882], ["P", 0.961, 0.6917, 0.8956], ["O", 0.6945, 0.4694, 0.687], ["O", 0.7693, 0.1441, 0.2847], ["O", 0.3661, 0.1835, 0.8768], ["O", 0.2729, 0.8985, 0.0738], ["O", 0.7075, 0.9405, 0.9843], ["O", 0.3584, 0.8091, 0.8504], ["Mg", 0.3352, 0.2592, 0.5884], ["O", 0.3021, 0.6306, 0.9933], ["P", 0.8297, 0.9037, 0.596], ["Mg", 0.4272, 0.5079, 0.4938], ["O", 0.8634, 0.7721, 0.9438], ["P", 0.0845, 0.8236, 0.5781], ["O", 0.9477, 0.7491, 0.2004], ["P", 0.2409, 0.5663, 0.2787], ["P", 0.5065, 0.2552, 0.4021], ["Mg", 0.7626, 0.284, 0.3731], ["P", 0.255, 0.9615, 0.1808], ["O", 0.7895, 0.3612, 0.1076], ["Mg", 0.0395, 0.4309, 0.9757], ["O", 0.163, 0.2891, 0.5057], ["O", 0.9832, 0.443, 0.1357], ["Mg", 0.4856, 0.4292, 0.2306], ["Mg", 0.6923, 0.5062, 0.0629], ["Mg", 0.9344, 0.6094, 0.6353], ["O", 0.5895, 0.3299, 0.3387], ["O", 0.8035, 0.8476, 0.7058], ["P", 0.0966, 0.1829, 0.4862], ["P", 0.9547, 0.2601, 0.8512], ["Mg", 0.923, 0.3418, 0.595], ["O", 0.005, 0.4683, 0.5936], ["O", 0.8795, 0.3774, 0.3058], ["O", 0.5931, 0.5303, 0.4908], ["P", 0.6107, 0.6795, 0.1872], ["O", 0.128, 0.1319, 0.3731], ["Mg", 0.0457, 0.088, 0.2272], ["O", 0.7249, 0.939, 0.2332], ["O", 0.1315, 0.5348, 0.3342], ["Mg", 0.118, 0.4603, 0.4858], ["O", 0.564, 0.8109, 0.5288], ["O", 0.2776, 0.3649, 0.7179], ["O", 0.4223, 0.9541, 0.7071], ["P", 0.4501, 0.8374, 0.767], ["Mg", 0.7872, 0.5137, 0.8233], ["Mg", 0.8224, 0.1813, 0.0644], ["Mg", 0.6922, 0.7235, 0.4587], ["O", 0.5727, 0.8134, 0.8169], ["O", 0.3997, 0.6817, 0.4683], ["O", 0.5157, 0.999, 0.0676], ["O", 0.352, 0.881, 0.5017], ["P", 0.4405, 0.7787, 0.5378], ["O", 0.4015, 0.4443, 0.0834], ["O", 0.0843, 0.2692, 0.893], ["Mg", 0.731, 0.8509, 0.8486], ["Mg", 0.0139, 0.6042, 0.1612], ["O", 0.8949, 0.1772, 0.9197], ["O", 0.1218, 0.0941, 0.5863], ["O", 0.7922, 0.0313, 0.5917], ["O", 0.0598, 0.7541, 0.8554], ["Mg", 0.5438, 0.9135, 0.211], ["Mg", 0.9473, 0.0936, 0.6209], ["O", 0.5778, 0.1523, 0.4611], ["O", 0.9044, 0.3871, 0.8656], ["O", 0.4358, 0.4943, 0.6858], ["O", 0.4454, 0.3328, 0.4909], ["O", 0.2135, 0.4397, 0.9656], ["P", 0.6133, 0.0409, 0.0025], ["O", 0.901, 0.6253, 0.7973], ["Mg", 0.0158, 0.8421, 0.3073], ["O", 0.8077, 0.8321, 0.4946], ["P", 0.9061, 0.3551, 0.1844], ["O", 0.6555, 0.52, 0.9086], ["O", 0.7679, 0.3795, 0.5159], ["P", 0.3018, 0.4891, 0.6833], ["O", 0.5427, 0.2957, 0.8585], ["O", 0.3559, 0.499, 0.3207], ["O", 0.7815, 0.5947, 0.5493], ["P", 0.484, 0.19, 0.8274], ["O", 0.565, 0.0762, 0.873], ["Mg", 0.5642, 0.4448, 0.7973], ["O", 0.1835, 0.8561, 0.6604], ["O", 0.6631, 0.1446, 0.05], ["Mg", 0.2116, 0.7339, 0.7936], ["O", 0.5085, 0.7598, 0.1288], ["Mg", 0.2732, 0.9923, 0.6037], ["O", 0.9667, 0.2354, 0.1645], ["O", 0.1153, 0.8362, 0.4549], ["O", 0.2462, 0.6933, 0.2699], ["O", 0.427, 0.7465, 0.6681], ["O", 0.9756, 0.9162, 0.6022], ["O", 0.9614, 0.2128, 0.4916], ["Mg", 0.2434, 0.3036, 0.8678], ["Mg", 0.5061, 0.0661, 0.5804], ["P", 0.2897, 0.5125, 0.0409], ["Mg", 0.3743, 0.7758, 0.0175], ["O", 0.719, 0.6776, 0.1161], ["Mg", 0.3065, 0.1156, 0.3463], ["O", 0.3455, 0.108, 0.5149], ["O", 0.3669, 0.9422, 0.2688], ["P", 0.7056, 0.4917, 0.5589], ["O", 0.6291, 0.734, 0.3023], ["O", 0.9432, 0.2291, 0.7239], ["O", 0.4142, 0.2261, 0.3103], ["P", 0.8188, 0.0245, 0.2557], ["Mg", 0.2707, 0.8169, 0.3698], ["O", 0.5854, 0.5523, 0.191], ["O", 0.8877, 0.0297, 0.1443], ["Mg", 0.8168, 0.824, 0.1041], ["O", 0.24, 0.5768, 0.7547], ["O", 0.219, 0.0903, 0.1739]]}, "run_times": ["r²SCAN and HSE06 on the channel's crystal in our DFT code (4 atoms): 11 s on 16 vCPUs (Intel Xeon).", "melt, quench and vibrations of the glass with PET-MAD, 6 runs (117 atoms): 2,552 to 2,746 s each on 4 vCPUs (AMD EPYC).", "r²SCAN relaxation of the glass in our DFT code, 6 runs (117 atoms): 123 to 1,277 s each on 16 vCPUs (AMD EPYC, Intel Xeon).", "levels of the glass in our DFT code, once with HSE06 and twice with dielectric-dependent PBE0, 6 runs (117 atoms): 252 to 378 s each on 16 vCPUs (AMD EPYC, Intel Xeon).", "melt and quench of the insulator on the channel with PET-MAD, 10 runs (307 atoms): 865 to 2,162 s each on 16 vCPUs (AMD EPYC, Intel Xeon).", "r²SCAN relaxation of the stack in our DFT code, 10 runs (397 atoms): 474 to 1,137 s each on 16 vCPUs (Intel Xeon)."]}